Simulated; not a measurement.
{"formula": "Na4BrCl3", "space_group": "Pm-3m", "property": "electric field gradients and quadrupole couplings", "method": {"name": "r²SCAN", "program": "dft", "known_error": "In our tests on 74 crystals, 83 quadrupole couplings of various elements lay typically 10% from the measured ones, and within 25% four times in five, though small ones can be far off."}, "notes": ["The gradients are for atoms at rest. Vzz is the tensor's principal value of largest size. A coupling is the size of eQVzz/h, for the isotope's tabulated quadrupole moment Q (Stone, IAEA, INDC(NDS)-0833, 2021). A site's number counts its element's sites in the structure's order.", "The remaining notes are on the crystal's structure and ground state.", "The gap of a halide in r²SCAN is typically 25 to 35% too narrow, by our tests."], "values": {"sites": {"Na1": {"Vzz_1e21_V_per_m2": 0.0}, "Na2": {"Vzz_1e21_V_per_m2": -0.185, "asymmetry": 0.0, "isotope": "23Na", "quadrupole_coupling_size_MHz": 0.466, "highest_NQR_line_MHz": 0.233}, "Br": {"Vzz_1e21_V_per_m2": 0.0}, "Cl": {"Vzz_1e21_V_per_m2": 0.116, "asymmetry": 0.0, "Vzz_axis": "along ⟨100⟩ (towards a neighbouring Na)", "isotope": "35Cl", "quadrupole_coupling_size_MHz": 0.23, "highest_NQR_line_MHz": 0.115}}}, "structure": {"cell": {"a": 5.702}, "sites": [["Na", "1a", 0, 0, 0], ["Na", "3c", 0, 0.5, 0.5], ["Br", "1b", 0.5, 0.5, 0.5], ["Cl", "3d", 0.5, 0, 0]], "relaxed_in": "r²SCAN", "starting_structure": "a calculated one from the Alexandria database"}, "ground_state": {"method": "r²SCAN", "program": "dft", "energy_above_hull_meV_per_atom": 10, "magnetic_order": "none"}, "notes_on_the_results": {"notes": ["Among the atoms of Cl, Vzz lies along 3 different directions.", "By Löwdin's projections, Cl's p orbital along the axis of Vzz holds 1.93 electrons, and the two across it 1.93 each on average. These counts move charge from anions to cations, so they compare only between sites with like neighbours, and to about 0.03 electron. In our tests an imbalance of under 0.2 electron followed the gradient poorly."]}, "run_times": {"this_property": ["r²SCAN single point with electric field gradients (8 atoms, 256 k-points): 6 s on 4 vCPUs (Intel Xeon).", "r²SCAN single point (8 atoms, 256 k-points): 8 s on 4 vCPUs (Intel Xeon).", "Together these used 56 vCPU-seconds."]}}